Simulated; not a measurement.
{"formula": "Na3Th(PO4)(P2O7)", "space_group": "P-1", "property": "large polarons", "method": {"name": "r²SCAN, by Fröhlich's model and Feynman's solution of it, from the band masses, the Born charges and the vibrations at Γ", "program": "dft", "known_error": "In our tests on six simple semiconductors and halides, the electrons' coupling lay within 20% of the value that follows from measurements in five (listed by Devreese, arXiv:cond-mat/0004497) and was half of it in CuCl (whose measured phonon we took from memory), and holes, edges of d or f bands and compounds of Pb, Bi or Po weren't tested."}, "notes": ["Spin–orbit coupling is left out. Where an edge is made of the levels of Th, other than s levels, it can change that carrier's mass severalfold, and the other values change with the mass.", "Masses are in electron masses, at the polar phonons' energy from each band edge, and α is the Fröhlich coupling. The model leaves out short-range forces, which can trap a carrier whatever its α.", "Here k is in the reciprocal vectors of the cell that is given.", "The remaining notes are on the crystal's structure and ground state.", "The gap in r²SCAN is typically 20 to 30% too narrow, by our tests."], "caution": "Some of these results are doubtful; see the notes after them.", "structure": {"cell": {"a": 6.491, "b": 8.691, "c": 8.882, "alpha": 109.42, "beta": 93.3, "gamma": 103.71}, "sites": [["Na", "2i", 0.0972, 0.3209, 0.4363], ["Na", "2i", 0.1346, 0.5041, 0.8645], ["Na", "2i", 0.1931, 0.9085, 0.957], ["Th", "2i", 0.4255, 0.1655, 0.7114], ["P", "2i", 0.0943, 0.8837, 0.2953], ["P", "2i", 0.3546, 0.3623, 0.1294], ["P", "2i", 0.4022, 0.7213, 0.638], ["O", "2i", 0.0029, -0.0039, 0.7587], ["O", "2i", 0.093, 0.2382, 0.6659], ["O", "2i", 0.1228, 0.3583, 0.1066], ["O", "2i", 0.2008, 0.5986, 0.6473], ["O", "2i", 0.2081, 0.7801, 0.1656], ["O", "2i", 0.2723, 0.973, 0.4442], ["O", "2i", 0.3895, 0.3196, 0.2922], ["O", "2i", 0.4133, 0.2207, 0.9968], ["O", "2i", 0.413, 0.903, 0.7455], ["O", "2i", 0.4403, 0.7022, 0.4669], ["O", "2i", 0.4873, 0.4662, 0.8386]], "relaxed_in": "r²SCAN", "starting_structure": "a calculated one from the Materials Project"}, "values": {"electron_frohlich_coupling": 44.8, "electron_polaron_binding_meV": null, "electron_polaron_mass_m_e": null, "hole_frohlich_coupling": null, "hole_polaron_binding_meV": null, "hole_polaron_mass_m_e": null, "mean_longitudinal_polar_phonon_meV": 51}, "ground_state": {"method": "r²SCAN", "program": "dft", "energy_above_hull_meV_per_atom": 0, "magnetic_order": "none"}, "notes_on_the_results": {"notes": ["ε∞ is 2.73 and ε₀ is 11.2, and 1/ε∞ − 1/ε₀, as a mean over directions, is 0.276. The longitudinal polar modes that screen most lie between 20 and 148 meV. One mean stands for them only roughly.", "Electrons, at Γ: the conductivity mass is 64, and α uses ⟨√m⟩² = 87. Summed over the polar modes, α is 44.83, and with a mean phonon of 51 meV the length √(ħ/2mω) is 0.9 Å. The polaron is bound by 11100 meV, and its mass is 11000000. With the band's anisotropy, the coupling is taken to add to the polaron's mass as α = 53.82 would in a round band. By direction and band, the masses run from about 41 to 400 or more, so one mass stands for them only roughly. The polaron's binding and mass count as no value, since so strongly coupled a carrier may well trap itself and hop, which a large polaron's model doesn't describe.", "Holes, at a point near k = (0.41, 0.01, 0.33): the conductivity mass is 5.6, and α uses ⟨√m⟩² = 6.9. Summed over the polar modes, α is 12.75, and with a mean phonon of 51 meV the length √(ħ/2mω) is 3.3 Å. The polaron is bound by 1020 meV, and its mass is 3300. With the band's anisotropy, the coupling is taken to add to the polaron's mass as α = 14.04 would in a round band. By direction and band, the masses run from about 3.8 to 20 or more, so one mass stands for them only roughly. The polaron's binding and mass are unsure, since so strongly coupled a carrier may well trap itself and hop, which a large polaron's model doesn't describe. None of these numbers for the holes counts as a value, since in r²SCAN another valley at the zone-boundary point k = (0, 0.5, 0), or a flat stretch of the band, lies within 0.05 eV of their edge, and the model leaves that out."]}, "run_times": {"this_property": ["r²SCAN DFPT Γ-point phonons, permittivity and Born charges with their ground state (36 atoms, 36 k-points, further k-points of its own for the field's response): 2.4 min on 16 vCPUs (Intel Xeon).", "r²SCAN single point with band energies, 8 runs (36 atoms, 36 k-points): from 13 s (bands at 7 k-points) to 2.3 min (bands at 393 k-points) on 16 vCPUs (Intel Xeon), summing to 5.5 min.", "Together these used 2.1 vCPU-hours."]}}